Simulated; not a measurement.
{"material": "Y on 6H-SiC(0001)", "family": "contacts to silicon carbide", "design": {"semiconductor": "6H-SiC", "face": "(0001)", "contact": "Y"}, "name": "Y on 6H-SiC(0001)", "semiconductor": "6H-SiC", "semiconductor_face": "(0001)", "contact": "Y", "contact_structure": "hcp", "contact_space_group": "P6_3/mmc", "spin": "none, so any magnetic order is left out", "terminating_element": null, "segregated_element": null, "method": "Periodic cells of alternating semiconductor and contact, each with two interfaces and its own orientation of the contact, which takes the strain. The learned potential PET-MAD chose each cell's endings and arrangement. Our DFT code then relaxed all but the semiconductor's middle in r²SCAN (PAW, 480 eV). A barrier joins r²SCAN's Fermi level to the bulk's HSE06 band edges through the electrostatic potential in that middle, with spin–orbit coupling in the valence edge. It is the named face's, and the interface energy is the mean of that face's and the opposite one's. The interface energy is against the bulk semiconductor and the strained contact, whose strain energy is the learned potential's, at the chemical potentials given, which are in the middle of any range that is left free, and against the pure element for any added atoms. That with no reservoir has each cell at the potentials that favour it least, of those that the two crystals allow. A relaxation has settled once its forces are under 0.12 eV/Å and the next step promises under 0.03 eV, or once they are under 0.35 eV/Å and two steps have gained under 0.03 eV.", "check_against_measurements": {"summary": "This method failed its comparison with measurements on such contacts. Against 8 published barriers of cleanly laid or reacted contacts on bare 6H-SiC, it was 0.39 eV off (root mean square), and 0.18 eV too high on average. Seven more, on oxygen-covered 3C-SiC, were 0.71 eV too low. Over all 15, the difference between two contacts was 0.51 eV off, which is worse than the 0.41 eV of predicting none, and had the right sign in only 12 of 23 pairs that differ by 0.2 eV or more. Most compounds, and interface energies, are unchecked. The calculated gaps are 0.11 to 0.14 eV under the measured ones in Hara's thesis (Kyoto University). So these values are this method's, and aren't known to be a real contact's.", "properties": {}}, "notes": ["with one cell, the barrier is that of the arrangement found, and another search could give a different one", "on this polar face the barrier is rough, as the potential's slope in the semiconductor's middle is followed in a straight line to the face", "every interface is clean and at 0 K; the search lets the outer 3 to 4 Å of each crystal mix, which for a reactive metal can take up most or all of the contact, as that may be only 11 Å thick", "the search is short and can miss the lowest arrangement, and the barriers have no image lowering or band bending", "the k-mesh is shifted to leave out the zone's centre, so states at a band's very edge aren't sampled; a negative barrier means that the Fermi level lies in the band, and its size is rough", "VASP supplied the band edges' small steps from the k-mesh to the true extrema, and the spin–orbit shift", "the search could add or remove outer atoms, so the element that meets the contact needn't be the one that usually ends this face"], "electron_barrier_eV": 1.05, "hole_barrier_eV": 1.86, "hse06_band_gap_eV": 2.91, "interface_energy_J_per_m2": 0.61, "interface_energy_with_no_reservoir_J_per_m2": 0.61, "values_are": "means over the cells", "cells_without_a_result": 0, "barrier_standard_error_eV": 0.27, "barrier_standard_error_is": "from the 0.27 eV by which such a contact's cells usually scatter", "chemical_potentials_against_the_elements_eV": {"Si": -0.36, "C": -0.36, "Y": 0.0}, "cells": [{"contact_face": "(0001)", "contact_strains_percent": [-3.6, -3.6], "area_angstrom2": 32.8, "formula": "C33Si33Y15", "electron_barrier_eV": 1.05, "hole_barrier_eV": 1.86, "interface_energy_J_per_m2": 0.61, "rough_electron_barrier_at_the_opposite_face_eV": 1.43, "k_mesh": [6, 6, 1], "largest_force_eV_per_angstrom": 0.068, "relaxation_settled": true, "thickest_mixed_layer_angstrom": 0.0, "contact_atoms": 15, "contact_atoms_over_3.6_angstrom_from_the_semiconductors": 8, "structure_from_the_learned_potential": {"lattice_angstrom": [[6.153, 0.0, 0.0], [-3.077, 5.329, 0.0], [2.2, -1.143, 34.937]], "species": ["Y", "Y", "Y", "Y", "Y", "Y", "C", "C", "C", "C", "Si", "Si", "Si", "Si", "C", "C", "C", "C", "Si", "Si", "Si", "Si", "C", "C", "C", "C", "Si", "Si", "Si", "Si", "C", "C", "C", "C", "Si", "Si", "Si", "Si", "C", "C", "C", "C", "Si", "Si", "Si", "Si", "C", "C", "C", "C", "Si", "Si", "Si", "Si", "C", "C", "C", "C", "Si", "Si", "Si", "Si", "C", "C", "C", "C", "Si", "Si", "Si", "Si", "C", "Si", "Y", "Y", "Y", "Y", "Y", "Y", "Y", "Y", "Y"], "cartesian_positions_angstrom": [[4.13, 0.039, -15.403], [1.01, 1.756, -15.404], [4.053, 3.603, -15.389], [-0.03, 3.576, -12.647], [3.048, 1.789, -12.491], [-0.019, 0.011, -12.198], [1.548, 0.889, -10.449], [3.074, 3.542, -10.448], [4.605, 0.895, -10.447], [-0.0, 3.553, -10.331], [1.519, 4.43, -9.777], [0.002, 1.797, -9.779], [-1.524, 4.427, -9.777], [3.077, 1.774, -9.731], [1.545, 4.445, -7.872], [-0.001, 1.766, -7.873], [-1.548, 4.445, -7.872], [3.075, 1.775, -7.853], [1.531, 2.667, -7.24], [-0.002, 5.322, -7.239], [-1.534, 2.667, -7.24], [-0.001, -0.001, -7.237], [-0.001, -0.0, -5.342], [4.615, 2.664, -5.346], [3.075, -0.002, -5.344], [1.536, 2.665, -5.346], [1.538, 4.44, -4.721], [3.076, 1.776, -4.723], [-1.54, 4.44, -4.721], [-0.001, 1.776, -4.721], [1.538, 4.441, -2.831], [3.077, 1.776, -2.831], [-1.538, 4.441, -2.831], [0.0, 1.776, -2.831], [0.0, 3.553, -2.204], [1.538, 0.888, -2.204], [3.077, 3.553, -2.204], [4.615, 0.888, -2.204], [0.0, 3.553, -0.317], [1.538, 0.888, -0.317], [3.077, 3.553, -0.317], [4.615, 0.888, -0.317], [0.0, 0.0, 0.314], [4.615, 2.664, 0.314], [3.077, 0.0, 0.314], [1.538, 2.664, 0.314], [0.0, 0.0, 2.206], [4.615, 2.664, 2.206], [3.077, 0.0, 2.206], [1.538, 2.664, 2.206], [0.0, 3.553, 2.831], [1.538, 0.888, 2.831], [3.077, 3.553, 2.831], [4.615, 0.888, 2.831], [0.004, 3.558, 4.722], [1.542, 0.879, 4.721], [3.078, 3.56, 4.733], [4.608, 0.891, 4.724], [1.538, 4.447, 5.353], [3.067, 1.783, 5.347], [-1.53, 4.435, 5.362], [0.005, 1.776, 5.319], [-0.001, 1.765, 7.174], [3.049, 1.794, 7.236], [1.533, 4.443, 7.27], [-1.519, 4.394, 7.291], [-3.053, 5.334, 7.82], [3.077, 0.032, 7.859], [1.498, 2.647, 7.889], [4.618, 2.58, 7.893], [4.722, 2.35, 9.724], [0.356, 2.365, 10.141], [-1.448, 4.692, 10.27], [1.672, 5.262, 10.349], [2.838, 2.274, 11.139], [0.043, 2.459, 13.261], [3.252, 4.295, 13.822], [3.256, 0.579, 13.902], [2.138, 2.442, 16.596], [-0.863, 4.159, 16.624], [5.299, 0.696, 16.64]]}, "structure_relaxed_in_r2scan": {"lattice_angstrom": [[6.153, 0.0, 0.0], [-3.077, 5.329, 0.0], [2.17, -1.134, 34.914]], "species": ["Y", "Y", "Y", "Y", "Y", "Y", "C", "C", "C", "C", "Si", "Si", "Si", "Si", "C", "C", "C", "C", "Si", "Si", "Si", "Si", "C", "C", "C", "C", "Si", "Si", "Si", "Si", "C", "C", "C", "C", "Si", "Si", "Si", "Si", "C", "C", "C", "C", "Si", "Si", "Si", "Si", "C", "C", "C", "C", "Si", "Si", "Si", "Si", "C", "C", "C", "C", "Si", "Si", "Si", "Si", "C", "C", "C", "C", "Si", "Si", "Si", "Si", "C", "Si", "Y", "Y", "Y", "Y", "Y", "Y", "Y", "Y", "Y"], "cartesian_positions_angstrom": [[4.135, 0.004, -15.451], [0.978, 1.78, -15.481], [4.082, 3.624, -15.389], [0.008, 3.542, -12.639], [3.08, 1.777, -12.49], [-0.001, -0.005, -12.152], [1.55, 0.896, -10.454], [3.071, 3.537, -10.45], [4.6, 0.899, -10.452], [-0.002, 3.554, -10.326], [1.514, 4.43, -9.774], [-0.002, 1.802, -9.775], [-1.519, 4.428, -9.776], [3.074, 1.778, -9.731], [1.545, 4.447, -7.87], [-0.001, 1.767, -7.871], [-1.549, 4.446, -7.872], [3.075, 1.776, -7.86], [1.532, 2.668, -7.243], [-0.002, 5.324, -7.242], [-1.535, 2.668, -7.243], [-0.002, 0.001, -7.235], [-0.001, 0.0, -5.34], [4.615, 2.665, -5.346], [3.076, -0.0, -5.345], [1.537, 2.665, -5.346], [1.538, 4.441, -4.72], [3.076, 1.777, -4.723], [-1.54, 4.441, -4.72], [-0.001, 1.776, -4.72], [1.538, 4.441, -2.831], [3.077, 1.776, -2.831], [-1.538, 4.441, -2.831], [0.0, 1.776, -2.831], [0.0, 3.553, -2.204], [1.538, 0.888, -2.204], [3.077, 3.553, -2.204], [4.615, 0.888, -2.204], [0.0, 3.553, -0.317], [1.538, 0.888, -0.317], [3.077, 3.553, -0.317], [4.615, 0.888, -0.317], [0.0, 0.0, 0.314], [4.615, 2.664, 0.314], [3.077, 0.0, 0.314], [1.538, 2.664, 0.314], [0.0, 0.0, 2.206], [4.615, 2.664, 2.206], [3.077, 0.0, 2.206], [1.538, 2.664, 2.206], [0.0, 3.553, 2.831], [1.538, 0.888, 2.831], [3.077, 3.553, 2.831], [4.615, 0.888, 2.831], [0.0, 3.548, 4.719], [1.537, 0.876, 4.723], [3.081, 3.554, 4.727], [4.605, 0.883, 4.718], [1.538, 4.437, 5.342], [3.066, 1.777, 5.347], [-1.529, 4.431, 5.366], [-0.005, 1.766, 5.328], [-0.02, 1.744, 7.186], [3.051, 1.776, 7.236], [1.543, 4.415, 7.236], [-1.514, 4.397, 7.292], [-3.064, 5.3, 7.859], [3.107, 0.008, 7.875], [1.492, 2.635, 7.871], [4.605, 2.584, 7.893], [4.713, 2.399, 9.741], [0.367, 2.428, 10.136], [-1.431, 4.735, 10.262], [1.678, 5.39, 10.441], [2.814, 2.381, 11.214], [0.076, 2.491, 13.246], [3.341, 4.384, 13.85], [3.382, 0.57, 13.927], [2.087, 2.464, 16.483], [-0.886, 4.159, 16.623], [5.3, 0.722, 16.709]]}}], "run_times": ["structure search with the learned potential PET-MAD (81 atoms): 374 s on 16 vCPUs (AMD EPYC).", "r²SCAN relaxation in our DFT code (81 atoms): 92 s on 16 vCPUs (AMD EPYC).", "r²SCAN single point in our DFT code (81 atoms): 145 s on 16 vCPUs (AMD EPYC)."]}